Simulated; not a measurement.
{"formula": "VNICl3", "space_group": "P-1", "property": "band gap", "method": {"name": "HSE06, without phonons or spin–orbit coupling, but for the values that name the coupling", "program": "dft", "known_error": "We have no test on such crystals, and in our tests on other compounds of early transition metals HSE06 was usually wider than the measured gap, mostly an edge of absorption, by 0.4 to 1.0 eV."}, "notes": ["HSE06's band edges were sought on its k-mesh, at points where the ground state's bands lie at or near their edges, and where its own levels pointed to a narrower gap. So a place that symmetry doesn't fix is usually taken from those bands, and is only rough.", "Coordinates of k are in the reciprocal axes of the conventional cell."], "values": {"band_gap_eV": 2.37, "gap_type": "indirect", "valence_top_at": "near k = (0.13, 0.55, 0.25)", "conduction_bottom_at": "Γ", "least_direct_gap_eV": 2.42, "least_direct_gap_at": "near k = (0.22, 0.55, 0.14)", "band_gap_with_spin_orbit_eV": 2.29}, "structure": {"cell": {"a": 5.899, "b": 7.602, "c": 8.253, "alpha": 61.32, "beta": 86.58, "gamma": 73.02}, "sites": [["V", "2i", 0.2421, 0.0322, 0.3502], ["N", "2i", 0.1937, 0.9155, 0.2416], ["I", "2i", 0.2071, 0.6922, 0.1813], ["Cl", "2i", 0.1521, 0.7695, 0.6412], ["Cl", "2i", 0.2829, 0.3297, 0.1091], ["Cl", "2i", 0.3629, 0.1565, 0.5751]], "relaxed_in": "r²SCAN+U+rVV10 (U = 1 eV on V)", "starting_structure": "a measured one from the Crystallography Open Database"}, "ground_state": {"method": "r²SCAN+U+rVV10", "program": "dft", "energy_above_hull_meV_per_atom": 368, "band_gap_eV": 1.49, "band_gap_with_spin_orbit_eV": 1.4, "magnetic_order": "none"}, "notes_on_the_results": {"notes": ["The gap with spin–orbit coupling is HSE06's, less the 0.08 eV that the coupling takes from the gap in r²SCAN on this structure."]}, "run_times": {"this_property": ["HSE06 single point with band energies (12 atoms, 60 k-points, bands at 11 k-points): 37 s on 32 vCPUs (Intel Xeon).", "r²SCAN single point (12 atoms, 36 k-points): 17 s on 4 vCPUs (Intel Xeon).", "r²SCAN single point (12 atoms, 144 k-points): 19 s on 16 vCPUs (Intel Xeon).", "r²SCAN single point with band energies, 2 runs (12 atoms, 36 k-points): 6 s (bands at 77 k-points) and 9 s (bands at 146 k-points) on 16 vCPUs.", "r²SCAN single point with band energies (12 atoms, 36 k-points, bands at 15 k-points): 13 s on 4 vCPUs (Intel Xeon).", "r²SCAN+SOC single point with band energies (12 atoms, 36 k-points, with a search for the band edges over many further k-points): 29 s on 16 vCPUs (Intel Xeon).", "Together these used 39 vCPU-minutes.", "Of these, the runs added for a hybrid functional (methods run: HSE06) used 20 vCPU-minutes.", "Of these, the runs added for a study of the band edges with spin–orbit coupling (methods run: r²SCAN, r²SCAN+SOC) used 19 vCPU-minutes.", "A calculation may also rest on runs that weren't added for it."]}}